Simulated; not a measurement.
{"formula": "AgCd2GaS4", "space_group": "I-42m", "property": "quasiparticle band gap", "method": {"name": "G₀W₀ from r²SCAN with the DFT code's correction for the incomplete basis, without phonons or spin–orbit coupling, but for the values that name the coupling", "program": "The DFT code, with the basis correction from", "known_error": "In our tests on 29 compounds of Ag, G₀W₀ from r²SCAN with the basis correction and the self-energy's diagonal alone missed 16 measured band gaps by 0.2 eV on average (by 7% in the median) and by 0.4 at worst, and was too wide in 4 and too narrow in 12. It lay from 0.27 eV below to 0.70 eV above the 13 measured optical gaps, which excitons can lower, and differed from them by 9% in the median. Spin–orbit coupling was included in those tests."}, "notes": ["For the gap with spin–orbit coupling, each band edge is moved as the coupling moves it in r²SCAN.", "Excitons absorb light below this gap: by some tens of meV in a covalent semiconductor, by up to several tenths of an eV in an oxide, and by 1 to 4 eV where molecular ions or separate groups, such as NO₂⁻ or VO₄³⁻, hold them."], "structure": {"cell": {"a": 5.829, "c": 11.036}, "sites": [["Ag", "2a", 0, 0, 0], ["Cd", "4d", 0, 0.5, 0.25], ["Ga", "2b", 0, 0, 0.5], ["S", "8i", 0.2292, 0.2292, 0.3834]], "relaxed_in": "r²SCAN", "starting_structure": "a calculated one from the Alexandria database"}, "values": {"band_gap_eV": 2.41, "gap_type": "direct", "valence_top_at": "Γ", "conduction_bottom_at": "Γ", "least_direct_gap_eV": 2.41, "numerical_error_eV": 0.25, "quasiparticle_weight_at_valence_top": 0.77, "quasiparticle_weight_at_conduction_bottom": 0.81, "gap_between_the_same_states_in_r²SCAN_eV": 1.45, "gap_between_the_same_states_with_bare_exchange_eV": 8.3, "band_gap_with_spin_orbit_eV": 2.4, "least_direct_gap_with_spin_orbit_eV": 2.4}, "measured": ["Measured on Cd2GaAgS4 (Pmn21): band gap 2.28 eV (single crystal, 297 K, optical absorption edge).", "Measured on AgCd2GaS4 (orthorhombic, Pmn21): optical gap 2.15 eV (300 K)."], "ground_state": {"method": "r²SCAN", "program": "dft", "energy_above_hull_meV_per_atom": 1, "band_gap_eV": 1.45, "magnetic_order": "none"}, "notes_on_the_results": {"notes": ["On 64 k-points, with the screening and the empty bands cut off at 100 eV, G₀W₀'s gap is an unconverged 2.06 eV between the final edge states. Extrapolating the mesh, from 32 and 64 points, changes that by +0.01 eV. The DFT code's own correction for the incomplete basis, taken from two further runs on that finer mesh, one without it and one with it and with the program's own choice of bands and screening cutoff, changes it by +0.33 eV. The numerical error is about ±0.25 eV, mostly from the basis. The basis's share of that error isn't measured for this crystal, but is taken as 40% of the correction, and at least 0.25 eV.", "The compact d levels of Ag converge very slowly with the basis in GW, so where they form a band edge, the gap rests on the DFT code's correction for that basis, and may be off by a few tenths of an eV.", "Spin–orbit coupling changes r²SCAN's gap by under 0.02 eV.", "As is usual, this G₀W₀ takes only the self-energy's diagonal, and linearises the quasiparticle equation. The weights Z are from the runs without the basis correction.", "The DFT code gives the quasiparticle levels and their correction for the basis, and our own scripts extrapolate them in k-points and interpolate them onto a denser mesh of k-points."]}, "run_times": {"this_property": ["G₀W₀@r²SCAN quasiparticle energies with their ground state (8 atoms, 32 k-points, 474 bands, 100 eV screening cutoff): 45 s on 4 vCPUs (Intel Xeon).", "G₀W₀@r²SCAN quasiparticle energies with their ground state (8 atoms, 4×4×4 k-mesh, 474 bands, 100 eV screening cutoff): 16 s on 16 vCPUs (Intel Xeon).", "r²SCAN single point with band energies, 2 runs (8 atoms, 75 k-points): 12 s (bands at 1 k-point) and 14 s (bands at 8 k-points) on 4 vCPUs (Intel Xeon).", "G₀W₀@r²SCAN quasiparticle energies without the basis correction, with their ground state (8 atoms, 4×4×4 k-mesh, 474 bands, 100 eV screening cutoff): 3.2 min on 4 vCPUs (Intel Xeon).", "G₀W₀@r²SCAN quasiparticle energies with the basis correction, with their ground state (8 atoms, 4×4×4 k-mesh, 292 bands, 100 eV screening cutoff): 2.9 min on 4 vCPUs (Intel Xeon).", "r²SCAN+SOC single point with band energies (8 atoms, 75 k-points, with a search for the band edges over many further k-points): 11 s on 16 vCPUs (Intel Xeon).", "Together these used 36 vCPU-minutes."]}}